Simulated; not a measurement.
{"formula": "ScZrSb", "space_group": "I4/mmm", "property": "optical response and colour of a metal", "method": {"name": "r²SCAN", "program": "dft", "known_error": "In our tests on 21 metals, its reflectance near 633 nm missed the measured one by 4 percentage points in the median, but by 19 to 28 in copper, TiN and AuAl₂, and in an earlier test by 38 in VN."}, "notes": ["The spectrum is that of independent particles, without local fields or spin–orbit coupling. The free electrons' damping isn't calculated, but taken as 0.1 eV. The transitions between bands are smeared by 0.1 eV, and their lifetimes, which would smooth peaks and dips, are left out.", "A reflectance is a flat surface's at normal incidence, and the colour is that of its mirror reflection in daylight. They and ε are means over polarisations. The film is free-standing and has that mean ε, and the sunlight is AM1.5G. The sphere is far smaller than the wavelength, and a value for a range is a mean over photon energy. The dip is the lowest clear local minimum from 390 to 750 nm, and its place is only rough.", "The lowest plasmon is taken as the first energy at which ε₁ rises through zero with an ε₂ under 2, or under 5 if that zero is sharp. The strongest peak of energy loss can lie far higher. Over 8 eV ε₁ often grazes zero, so the plasmon can be many eV wide, and another zero could have counted. Its energy hasn't been tested against measurement."], "structure": {"cell": {"a": 4.169, "c": 15.924}, "sites": [["Sc", "4e", 0, 0, 0.174], ["Zr", "4c", 0, 0.5, 0], ["Sb", "4e", 0, 0, 0.3588]], "relaxed_in": "r²SCAN", "starting_structure": "a calculated one from the Alexandria database"}, "values": {"unscreened_plasma_energy_of_free_electrons_eV": 3.5, "least_unscreened_plasma_energy_over_polarisations_eV": 2.53, "polarisation_of_plasmon_and_onset": "across c", "lowest_plasmon_eV": 16.63, "interband_onset_eV": null, "reflectance_percent": {"450 nm": 40, "550 nm": 41, "633 nm": 49, "650 nm": 50}, "permittivity_at_633_nm": {"ε1": 0.09, "ε2": 15}, "dip_in_reflectance": {"wavelength_nm": 500, "reflectance_percent": 38}, "interband_ε2": {"0.5 eV": 61, "0.75 eV": 41, "1 eV": 20, "1.25 eV": 18, "1.5 eV": 16, "2 eV": 14, "3 eV": 13, "5 eV": 9.4}, "colour_CIELAB": {"L*": 71, "a*": 6, "b*": 2, "C*": 7}, "sunlight_absorbed_by_an_opaque_piece_percent": 48, "daylight_through_a_10_nm_film_percent": 37, "width_of_hyperbolic_range_eV": 0.0, "absorption_of_a_small_sphere_in_water_um2_per_um3": {"400 to 700 nm": 16, "700 to 1350 nm": 6.9}, "mean_interband_ε2_from_800_to_2500_nm": 29}, "ground_state": {"method": "r²SCAN", "program": "dft", "energy_above_hull_meV_per_atom": 7, "magnetic_order": "none"}, "notes_on_the_results": {"notes": ["The free electrons' plasma energy is 3.50 eV (3.9 across c and 2.5 along c). The plasmon is given for light polarised across c, where the crystal conducts best. That polarisation's ε₁ first rises through zero at 2.06 eV, but with an ε₂ of 9.8 that is too damped to count as a plasmon. The lowest zero that is sharp, or has little loss, is the plasmon at 16.63 eV.", "Up to 8 eV, the mean ε₂ of the transitions between bands has local peaks of 13 at 3.0 eV and 9.4 at 6.6 eV. For light polarised across c, the ε₂ of the transitions between bands is already over 1 at 0.3 eV, the lowest energy that is looked at, so no onset is given. A clear window, in which it stays under 1 just above the plasmon, is looked for only where the plasmon lies under 5 eV.", "At 633 nm, by axis, ε is −1.7 + 11i across c and 3.6 + 22i along c. Depending on the polarisation, it reflects 47% across c and 53% along c, a contrast of 5 points by the unrounded values.", "The absorption of a small sphere of it in water has no strong, clear peak between 0.5 and 5 eV, but rises to 51 μm² per μm³ by 5 eV. The sphere's plasmon needs ε₁ near −3.5 and a small ε₂.", "From 5.30 eV to 6.64 eV, ε₁ is negative for one polarisation and positive for another, and that is the widest of several such stretches. But to count as hyperbolic it has to be larger in size than ε₂ in both, and no such range is 0.05 eV wide. Within that stretch it comes nearest at 6.12 eV, where ε is −3.2 + 7.6i across c and 2.6 + 6.0i along c.", "The remaining notes are on the crystal's structure and ground state.", "The crystal lies 7 meV per atom above another structure of this formula, one from our own calculations in space group P4/nmm."]}, "run_times": {"this_property": ["r²SCAN single point with independent-particle optics (6 atoms, 512 k-points, 60 empty bands): 4.0 min on 4 vCPUs (AMD EPYC)."]}}